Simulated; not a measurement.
{"formula": "MgPd4Sn5", "space_group": "C2/m", "property": "plasma frequency and Fermi velocity", "method": {"name": "r²SCAN", "program": "The DFT code and BoltzTraP2 26.3.1", "known_error": "In our tests on 28 metals, its plasma frequencies missed the measured ones by 13% in the median and were mostly too high, most of all in the magnets Fe and FeSn, at 1.7 and 2.6 times the measured."}, "notes": ["BoltzTraP2 interpolated the bands from 2129 irreducible k-points. The sums over the Fermi surface are at 300 K, without spin–orbit coupling. The plasma frequency is Drude's, unscreened. All electrons are taken to have one mean free path λ, which isn't calculated. Correlations that make electrons heavier are left out."], "values": {"plasma_frequency_eV": 4.63, "rms_fermi_velocity_1e5_m_per_s": 6.96, "resistivity_times_mean_free_path_1e-16_ohm_m2": 17.0, "lowest_plasma_frequency_eV": 4.44, "highest_plasma_frequency_eV": 4.76, "resistivity_times_mean_free_path_along_best_axis_1e-16_ohm_m2": 15.9, "resistivity_times_mean_free_path_along_worst_axis_1e-16_ohm_m2": 18.1}, "structure": {"cell": {"a": 13.605, "b": 4.513, "c": 6.665, "beta": 91.83}, "sites": [["Mg", "2a", 0, 0, 0], ["Pd", "4i", 0.1627, 0, 0.7568], ["Pd", "4i", 0.4995, 0, 0.2351], ["Sn", "2c", 0, 0, 0.5], ["Sn", "4i", 0.332, 0, 0.5109], ["Sn", "4i", 0.3329, 0, 0.9888]], "relaxed_in": "r²SCAN", "starting_structure": "a calculated one from the Alexandria database"}, "ground_state": {"method": "r²SCAN", "program": "dft", "energy_above_hull_meV_per_atom": 64, "magnetic_order": "none"}, "notes_on_the_results": {"notes": ["The plasma frequency is 4.76 eV along b, 4.69 at 22° from the normal to the ab plane and 4.44 at 4° from [10−1], with a root mean square of 4.63. On their own k-mesh, these sums have 0.35 states per eV and atom at the Fermi level.", "The resistivity times λ is 15.9 × 10⁻¹⁶ Ω m² along b, 17.0 at 13° from [101] and 18.1 at 24° from [10−1], with a harmonic mean of 17.0."]}, "run_times": {"this_property": ["r²SCAN single point with band energies, 8 runs (10 atoms, 216 k-points): from 12 s (bands at 102 k-points) to 34 s (bands at 1,064 k-points) on 16 vCPUs (AMD EPYC), summing to 2.8 min.", "BoltzTraP2, band interpolation and Boltzmann transport, 4 runs (10 atoms, 5 bands): from 5 s (102 irreducible k-points) to 20 s (2,129 irreducible k-points) on 4 vCPUs (Intel Xeon), summing to 40 s.", "Together these used 47 vCPU-minutes."]}}